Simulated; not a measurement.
{"fragment": "Ni(EtCp)", "formula": "NiC7H9", "abbreviations": {"EtCp": "ethylcyclopentadienyl, C7H9"}, "face": "Ni(111)", "about": "Part of a network of reactions for the thermal atomic layer deposition of Ni on itself. The slab was cut from the crystal at rev-vdW-DF2's lattice (a = 3.497 Å), and is 6.1 Å thick, with its lowest 50% of atoms held. It's a magnet in rev-vdW-DF2, with up to 0.7 μB on an atom, and the learned potentials that proposed its structures take no spin. In rev-vdW-DF2's tests of this slab with Cl, CO and an adatom, a finer k-mesh than the energies' moved an energy of adsorption by up to 0.01 eV (0.8%), a wider cell (where the site was the same) by 0.007 eV (0.4%), and more held layers by 0.01 eV (0.6%), where the percentages are of those energies' mean size. r²SCAN+rVV10 makes the clean slab a stronger magnet than rev-vdW-DF2 does (0.81 μB an atom against 0.65), and can stand apart on it: counted from CH₄ and H₂, it puts a C atom 0.48 eV higher, against at most 0.13 on the pure metals without spin.", "method": "Plane-wave PAW DFT. rev-vdW-DF2 made the structures and vibrations, from starts that learned potentials proposed, and r²SCAN+rVV10, optB88-vdW and RPBE are single points on those structures. optB88-vdW is close kin to rev-vdW-DF2, so their agreement shows little, and RPBE has no dispersion, so it binds large fragments too weakly. A star marks what is adsorbed. Each fragment is alone in its cell on a clean face, where a film that grows is crowded and rough. Energies are electronic, with no zero-point energy unless they say so. The slab is Ni64, with its lowest 32 atoms held, in a cell of 0.85 nm² by 22.5 Å, with a dipole correction. Its k-mesh is 2×2 shifted for structures and 3×3 shifted for energies, which are extrapolated from a Gaussian smearing of 0.2 eV. Each energy had a search for lower electronic states. rev-vdW-DF2's also tested for a magnet, and the other methods have spin only where it found one. Free molecules and solids were relaxed in rev-vdW-DF2 too, in cells and meshes of their own, and each method has one cutoff for them and the slab. Atoms count as bonded within 1.22 times the sum of their covalent radii plus 0.1 Å, and hollows of different stacking aren't told apart. Wavenumbers are with the slab held still, so by the reduced mass the stretch of a bond to one of its atoms is too low, by up to about half where that atom is much the lighter.", "search": "The learned potential PET-MAD relaxed 112 starts, which were made by docking it at random sites. It then tried 96 changes to the lowest. Another learned potential relaxed 144 more starts. DFT relaxed 5 of the proposed structures.", "known_errors": ["Against 9 binding energies of H, O and small molecules on Ru, Rh and Ir, derived from measurements, the mean absolute error was 0.33 eV (29% of the mean size) in rev-vdW-DF2, 0.49 (43%) in r²SCAN+rVV10, 0.33 (29%) in optB88-vdW and 0.29 (25%) in RPBE. In rev-vdW-DF2, all of them were too strong. RPBE's error is mostly that of NH₃ and two alkanes, which it binds too weakly or not at all. In rev-vdW-DF2, 7 differences between them of over 0.2 eV (0.61 on average) were 25% off, and 100% had the right sign. So rev-vdW-DF2 missed our pass mark (0.2 eV and 25%, with differences under 50% off and 85% right in sign). Trends between faces are barely tested. No measured case had a halogen, a precursor or a large ligand, or was on Mo or a compound.", "In all 26 whole reactions that were checked against tabulated enthalpies (of metal halides, carbonyls and RuO₄), all four methods put the way from the gaseous precursor to the film too far uphill, by a mean 1.6 to 1.9 eV a molecule (47% to 57% of the mean size). Their spread doesn't show this error, and how it's shared among the steps is unknown.", "A random 75 early fragments were searched again, about three times as hard and from another seed. In rev-vdW-DF2 that found a state over 0.1 eV lower (3% of a mean formation energy) in 6 of them, by at most 0.8 eV. The larger ones among them had had about 50 to 65 starts on PET-MAD, where later ones have 112."], "formation_energy_eV": {"reaction": "Ni(solid) + 7 CH4(g) → Ni(EtCp)* + 9.5 H2(g)", "rev-vdW-DF2": 6.12, "r²SCAN+rVV10": 6.93, "optB88-vdW": 6.02, "RPBE": 7.96, "range": "1.94 eV, 29% of their mean size (0.91 eV without RPBE)", "signs": "agree"}, "in_rev-vdW-DF2": {"bonded": "Ni to 3 Ni", "bonds_to_the_slab_Å": {"Ni1–Ni(s)": [2.32, 2.33, 2.33]}, "own_bonds_Å": {"C2–C6": 1.52, "Ni1–C9": 2.12, "C6–C9": 1.5, "Ni1–C10": 2.09, "C9–C10": 1.44, "Ni1–C12": 2.09, "C10–C12": 1.43, "Ni1–C14": 2.08, "C12–C14": 1.43, "Ni1–C16": 2.1, "C9–C16": 1.44, "C14–C16": 1.43}, "bader_charge_e": 0.16, "bader_charges_e": {"Ni1": 0.3, "C2": 0.02, "C6": 0.06, "C9": -0.07, "C10": -0.11, "C12": -0.1, "C14": -0.1, "C16": -0.11}, "work_function_eV": {"clean": 5.33, "with_it": 4.39}, "d_band_centre_of_the_bonded_atoms_when_clean_eV": -1.46, "moment_of_the_cell_μB": {"clean": 41.45, "with_it": 41.56}, "largest_move_of_a_slab_atom_Å": 0.03, "wavenumbers_cm-1": "41 50 55 85 94 104 138 175 220 255 298 329 385 421 553 562 609 751 785 788 805 835 870 881 972 1009 1031 1035 1045 1054 1186 1214 1242 1285 1322 1346 1357 1382 1408 1429 1442 1453 2886 2900 2919 2974 3008 3128 3136 3144 3152", "poses_and_their_eV_above_it_on_the_structures_mesh": [["Ni to 3 Ni", 0.0], ["Ni to 3 Ni; C to 1 Ni (×2); C to 2 Ni", 0.45], ["Ni to 3 Ni; C to 1 Ni (×2); C to 3 Ni", 0.47]], "structure_Å": "Ni1 0.00 0.00 1.82; C2 -3.52 0.83 3.50; H3 -4.37 1.53 3.54; H4 -3.66 0.08 4.28; H5 -3.57 0.32 2.52; C6 -2.20 1.58 3.66; H7 -2.19 2.09 4.64; H8 -2.14 2.39 2.91; C9 -0.98 0.72 3.56; C10 0.37 1.21 3.49; H11 0.66 2.26 3.44; C12 1.26 0.09 3.48; H13 2.35 0.14 3.41; C14 0.47 -1.10 3.53; H15 0.84 -2.12 3.51; C16 -0.91 -0.71 3.58; H17 -1.76 -1.39 3.60; Ni(s) 1.24 0.71 0.00; Ni(s) -0.02 -1.46 0.01; Ni(s) -1.27 0.71 0.00"}, "run_times": ["a search for a fragment's poses with the learned potential PET-MAD (81 atoms): 590 s on 16 vCPUs (AMD EPYC).", "relaxations with a learned potential, and not DFT (81 atoms): 17 s on one shared H100.", "rev-vdW-DF2 relaxation of a slab, 6 runs (64 to 81 atoms): 78 to 1,049 s each on 16 vCPUs (AMD EPYC, Intel Xeon).", "rev-vdW-DF2 single point on a slab, with a search for lower electronic states, 3 runs (64 to 81 atoms): 145 to 186 s each on 16 vCPUs (AMD EPYC, Intel Xeon).", "r²SCAN+rVV10 single point on a slab, with a search for lower electronic states, 2 runs (64 to 81 atoms): 547 to 550 s each on 16 vCPUs (AMD EPYC, Intel Xeon).", "optB88-vdW single point on a slab, with a search for lower electronic states, 2 runs (64 to 81 atoms): 158 to 201 s each on 16 vCPUs (AMD EPYC).", "RPBE single point on a slab, with a search for lower electronic states, 2 runs (64 to 81 atoms): 157 to 316 s each on 16 vCPUs (AMD EPYC, Intel Xeon).", "rev-vdW-DF2 force constants of an adsorbate by finite differences in the DFT code, 3 runs (81 atoms): 565 to 982 s each on 16 vCPUs (AMD EPYC, Intel Xeon)."]}